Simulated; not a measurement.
{"material": "amorphous Ta₅₇Ti₃₃Si₁₀ oxide", "family": "optical oxide films and glasses", "design": {"base": "Ta", "second": "Ti", "second_percent": 33, "third": "Si", "third_percent": 10, "fourth": null, "fourth_percent": 0}, "nominal_atomic_percent": {"O": 69.56, "Si": 3.04, "Ta": 17.35, "Ti": 10.05}, "method": "One cell of this glass, which learned potentials quenched from the melt and DFT then relaxed. One cell's values scatter about the glass's. Springs kept the hot anions from pairing. So fast a quench leaves more disorder than a real glass has, and the composition may really crystallise or unmix. VASP then calculated the cells in r²SCAN+rVV10 at one k-point, without spin. A cell counts as relaxed if no force is over 0.15 eV/Å. A learned potential proposes how the ions follow a strain or a field, and directions in which it slides are pinned. That can leave one cell's modulus a fifth too high. The moduli are Voigt's averages, an upper bound. Neighbours are counted within 1.32 times the cation's usual distance to its three nearest anions, and their means are over the cations. The mean bond length averages each kind of bond's median. The formation energy is from the elements' crystals and molecules, whose runs had their own cutoff and k-meshes, with no correction. The electrons' responses are plain r²SCAN's. The spectrum is of independent electrons on a finer mesh, with the empty bands raised by HSE06's shift. Tauc's line is fitted where α is 30,000 to 200,000 per cm, and no gap is given where it ends well below the cells' lowest transitions. The index is at 633 nm, from ε∞ in a finite field, with that spectrum's dispersion.", "check_against_measurements": {"summary": "Against measurements on dense films and bulk glasses of oxides and oxynitrides, this method's mean error, and its root-mean-square error in a change, were: density 1% low and 5% (45 cases); Young's modulus 18% low and 21% (29 cases); index 1% high and 3% (34 cases); dielectric constant κ 3% low and 37% (76 cases); Tauc gap 13% low and 23% (31 cases, and 1 with no value). Over amorphous materials of all sorts, they were 1% high and 2% for 50 bond lengths, and 1% high and 13% for 53 coordination numbers. No formation energy or thermal conductivity was compared.", "properties": {"density": {"bar": "met", "least_change_taken_as_resolved": "12%"}, "Young's modulus": {"bar": "missed, with an error in a change of 21% (23% among films), against a bar of 11% and 64% for predicting no change", "least_change_taken_as_resolved": "26%"}, "refractive index": {"bar": "missed, with an error in a change of 4.1% among films, against a bar of 3.5% and 19% for predicting no change", "least_change_taken_as_resolved": "7%"}, "dielectric constant κ": {"bar": "missed, with an error in a change of 37% (45% among films), against a bar of 15% and 90% for predicting no change", "least_change_taken_as_resolved": "57%"}, "Tauc gap": {"bar": "missed, with an error in a change of 23%, against a bar of 9% and 39% for predicting no change", "least_change_taken_as_resolved": "26%"}, "mean bond length": {"bar": "missed, with an error in a change of 2.7% among films, against a bar of 2% and 22% for predicting no change", "least_change_taken_as_resolved": "4%"}, "mean coordination number": {"bar": "missed, with an error in a change of 13% (15% among films), against a bar of 10% and 69% for predicting no change", "least_change_taken_as_resolved": "17%"}}}, "atoms_in_the_cell": {"O": 71, "Si": 3, "Ta": 18, "Ti": 10}, "density_g_per_cm3": 6.186, "youngs_modulus_gpa": 118.181, "mean_coordination": 5.71, "mean_bond_length_angstrom": 1.937, "formation_energy_ev_per_atom": -3.1, "bulk_modulus_gpa": 97.234, "shear_modulus_gpa": 45.544, "failures": [], "structure_from_the_learned_potential": {"cubic_cell_side_angstrom": 11.211, "positions_angstrom": {"O": [[9.409, 2.798, 8.367], [4.364, 10.223, 1.096], [0.037, 0.532, 6.799], [8.8, 8.163, 6.962], [1.361, 6.275, 0.859], [2.051, 7.492, 3.557], [9.453, 9.988, 5.021], [5.323, 5.013, 0.672], [7.414, 7.991, 0.645], [5.204, 5.608, 9.24], [2.311, 9.301, 10.512], [5.254, 0.134, 9.929], [6.444, 10.282, 7.842], [5.354, 2.769, 8.721], [0.731, 2.934, 7.743], [2.734, 5.638, 5.674], [9.736, 2.63, 5.836], [4.195, 4.78, 3.146], [0.972, 10.139, 8.64], [10.145, 4.672, 10.54], [6.129, 6.968, 2.755], [5.524, 1.024, 4.032], [6.808, 9.353, 5.59], [10.849, 7.607, 4.918], [8.144, 0.818, 6.678], [7.834, 4.871, 1.598], [6.846, 1.002, 1.39], [11.125, 0.913, 9.53], [5.49, 4.874, 6.374], [5.14, 8.29, 10.562], [6.869, 3.179, 10.853], [1.347, 3.617, 5.498], [2.783, 0.624, 10.447], [8.504, 10.771, 10.949], [4.154, 10.338, 5.806], [0.542, 10.066, 3.39], [7.102, 6.546, 5.456], [8.048, 8.451, 9.551], [0.868, 4.826, 9.172], [8.589, 7.783, 3.769], [10.901, 9.786, 11.15], [7.607, 5.722, 10.184], [3.865, 2.894, 5.202], [1.764, 8.54, 6.574], [4.323, 1.652, 1.35], [3.39, 0.042, 3.305], [2.047, 0.976, 5.114], [10.039, 7.266, 11.074], [2.294, 2.625, 2.654], [5.941, 7.522, 8.011], [0.466, 6.0, 6.644], [3.56, 3.422, 10.68], [0.986, 2.775, 10.972], [7.255, 3.223, 6.729], [9.113, 5.174, 5.724], [1.288, 5.187, 3.28], [6.351, 9.859, 2.739], [9.086, 9.31, 1.945], [11.01, 7.501, 2.427], [1.364, 0.502, 1.258], [0.004, 1.549, 3.844], [9.564, 10.323, 8.117], [4.407, 7.567, 6.119], [9.318, 2.473, 11.141], [7.514, 1.27, 9.162], [0.755, 7.465, 9.382], [6.781, 4.183, 3.881], [2.78, 6.619, 8.147], [3.479, 4.214, 7.659], [3.839, 9.271, 8.431], [5.002, 1.277, 6.775]], "Si": [[1.158, 6.603, 2.45], [8.616, 2.352, 6.998], [10.936, 11.109, 8.233]], "Ta": [[2.701, 2.064, 0.465], [8.95, 7.031, 5.522], [2.715, 3.961, 3.924], [4.159, 9.914, 10.523], [4.513, 6.166, 7.417], [6.007, 5.181, 2.417], [1.597, 4.658, 7.336], [7.86, 1.313, 11.016], [6.629, 7.309, 9.862], [1.493, 7.134, 5.374], [9.086, 8.925, 11.187], [1.484, 0.435, 3.216], [0.288, 2.007, 5.654], [2.054, 8.489, 8.492], [10.962, 3.102, 9.579], [8.412, 10.105, 6.51], [5.292, 9.18, 6.676], [5.318, 0.279, 2.323]], "Ti": [[7.309, 8.415, 2.474], [5.218, 4.042, 10.283], [5.977, 0.793, 8.415], [8.33, 4.367, 11.198], [0.225, 6.215, 10.593], [4.919, 3.14, 6.969], [7.286, 4.73, 5.504], [10.275, 8.861, 3.384], [1.034, 10.802, 10.712], [4.001, 0.853, 5.083]]}}, "structure_relaxed_by_dft": {"cubic_cell_side_angstrom": 10.998, "positions_angstrom": {"O": [[9.167, 2.87, 8.259], [4.263, 9.964, 1.247], [10.778, 0.525, 6.685], [9.073, 7.869, 6.578], [1.533, 6.267, 0.673], [2.296, 7.443, 3.368], [9.385, 9.87, 4.706], [5.45, 5.509, 0.497], [7.167, 7.677, 0.734], [4.815, 5.657, 9.068], [2.228, 9.153, 10.437], [5.403, 0.361, 10.144], [5.957, 10.321, 7.837], [5.213, 2.985, 8.573], [0.696, 2.854, 7.539], [2.729, 5.463, 5.366], [9.241, 2.659, 5.845], [4.149, 4.576, 2.824], [1.015, 10.126, 8.538], [9.988, 4.518, 10.481], [6.091, 6.731, 3.092], [5.448, 0.97, 4.197], [6.766, 9.064, 5.695], [0.037, 7.662, 4.643], [8.085, 0.571, 6.572], [7.8, 4.847, 1.54], [6.822, 0.85, 1.582], [10.773, 0.948, 9.398], [5.395, 4.968, 6.127], [4.938, 8.193, 10.393], [6.503, 3.035, 10.92], [1.175, 3.597, 5.294], [2.846, 0.645, 10.263], [8.103, 10.467, 10.571], [4.014, 10.148, 5.739], [0.605, 9.905, 3.229], [8.087, 5.472, 6.201], [7.706, 8.043, 9.379], [0.72, 4.806, 8.871], [8.608, 7.467, 3.866], [10.559, 9.62, 10.899], [7.322, 5.265, 9.759], [3.813, 2.931, 5.047], [1.6, 8.685, 6.453], [4.311, 1.599, 1.458], [3.283, 0.101, 3.345], [1.85, 1.038, 5.125], [9.76, 7.039, 10.872], [2.147, 2.553, 2.587], [5.699, 7.402, 7.803], [0.349, 5.963, 6.219], [3.554, 3.557, 10.762], [1.043, 2.746, 10.729], [6.886, 2.906, 6.526], [9.44, 4.833, 4.263], [1.343, 5.172, 3.038], [6.226, 9.542, 2.929], [8.833, 9.076, 1.893], [10.939, 7.457, 2.215], [1.322, 0.541, 1.222], [10.801, 1.55, 3.777], [9.398, 9.897, 8.092], [3.987, 7.574, 5.911], [8.949, 2.288, 10.899], [7.3, 1.471, 8.737], [0.607, 7.423, 9.17], [6.722, 3.994, 3.772], [2.443, 6.533, 7.666], [3.342, 4.196, 7.441], [3.711, 9.167, 8.358], [4.491, 1.36, 6.882]], "Si": [[1.31, 6.615, 2.266], [8.144, 2.071, 7.222], [10.633, 10.891, 8.147]], "Ta": [[2.699, 2.073, 0.571], [9.499, 6.49, 5.339], [2.671, 3.989, 3.8], [4.054, 9.856, 10.45], [4.344, 6.08, 7.16], [6.0, 5.075, 2.366], [1.506, 4.606, 7.07], [7.426, 1.179, 10.812], [6.272, 6.929, 9.909], [1.837, 7.227, 5.229], [8.765, 8.654, 10.905], [1.393, 0.554, 3.189], [0.08, 2.021, 5.576], [1.936, 8.423, 8.309], [10.734, 3.037, 9.393], [8.491, 9.696, 6.289], [5.174, 9.035, 6.706], [5.249, 0.216, 2.496]], "Ti": [[7.245, 8.147, 2.611], [5.135, 4.099, 10.127], [5.559, 1.002, 8.424], [8.166, 4.172, 10.961], [0.225, 6.116, 10.365], [4.935, 3.226, 6.662], [8.025, 4.051, 5.082], [10.143, 8.746, 3.258], [0.958, 10.595, 10.581], [3.813, 0.838, 5.122]]}}, "run_times": ["melt and quench on the learned potential PET-MAD-S 1.6 (with VASP's single points, to correct its pressure), 4 runs (102 atoms): 9,415 to 12,140 s each on 4 vCPUs (AMD EPYC).", "r²SCAN+rVV10 relaxation in VASP, 6 runs (98 to 102 atoms): 712 to 6,259 s each on 16 vCPUs (AMD EPYC).", "r²SCAN response to a field in VASP, 4 runs (98 to 102 atoms): 1,290 to 2,645 s each on 16 vCPUs (AMD EPYC, Intel Xeon).", "r²SCAN response to a field in VASP (again, by damped steps, as the Born charges had missed their sum rule) (102 atoms): 4,615 s on 16 vCPUs (AMD EPYC).", "r²SCAN+rVV10 force constants in VASP, 4 runs (98 to 102 atoms): 625 to 819 s each on 16 vCPUs (AMD EPYC, Intel Xeon).", "r²SCAN+rVV10 elastic constants in VASP, 6 runs (98 to 102 atoms): 1,041 to 2,154 s each on 16 vCPUs (AMD EPYC, Intel Xeon).", "HSE06 levels in VASP, 4 runs (98 to 102 atoms): 269 to 339 s each on 16 vCPUs (AMD EPYC, Intel Xeon).", "r²SCAN optical spectrum in VASP, 4 runs (98 to 102 atoms): 552 to 1,056 s each on 16 vCPUs (AMD EPYC, Intel Xeon).", "melt and quench on the learned potential PET-MAD-S 1.6, 2 runs (98 to 102 atoms): 3,954 to 16,449 s each on 4 vCPUs (AMD EPYC, Intel Xeon)."]}